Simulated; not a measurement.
{"material": "amorphous SiO₂/largely crystalline HfO₂ with an oxide layer of 75% Ta and 25% P", "family": "dipole layers between amorphous silica and largely crystalline hafnia", "design": {"dopant": "Ta", "codopant": "P", "share": 25}, "added_cations_1e14_per_cm2": {"P": 1.81, "Ta": 5.44}, "method": "Learned potentials made this structure. NEP89 quenched the two films, and PET-MAD relaxed them, and then, with every mass set to 25 u, melted the middle of the stack at 5000 K, held it at 3200 K for 4.5 ps, cooled it to 1400 K in 9 ps and then to 100 K, and relaxed it. r²SCAN at 500 eV (PAW, Γ point, dipole correction) then relaxed it for up to 12 steps, towards 0.12 eV/Å. Atoms tagged 0 stayed where the potentials put them, and those tagged 2 moved as one body. The undoped stacks' and crystalline oxides' values were calculated beforehand in the DFT code, with the same PAW files. A threshold shift is the vacuum step of a blank, which is the same stack with a layer of HfO₂, less this stack's. In trials with P alone, no chain of bonds joined the silica to the hafnia in 3 of 16 cells. The shift of such a cell is that of two separate faces with the oxide between them, and not of a bonded gate stack.", "check_against_measurements": "This method missed its check: for six elements, differences between mean shifts were 0.32 V off, where 0.25 was allowed and predicting no change gives 0.44. That supports a large change's direction, and not its size. The other quantities are unchecked.", "limits": "There is no silicon channel, gate metal or fixed charge, and the layer was put at the interface by hand. The potentials have no explicit long-range electrostatics. PET-MAD's energies favour large dipoles more than r²SCAN's do, so it probably exaggerates differences between layers. The slab's free faces can set its gap. The melt's height is fixed by an assumed volume for each oxide, which the added thickness mostly repeats.", "note": "This is one small glass. Its step scatters from glass to glass by 0.6 to 1.2 V, depending on the layer, so only the mean of many is a prediction. A state's shares are as the DFT code divides it among the atoms, and another division would give other shares.", "zero_of_the_shifts": "The blank only adds HfO₂ to HfO₂, which should shift nothing, yet its vacuum step lies 0.26 ± 0.05 V from that of the stack with no layer, for an unknown cause. So the zero of these shifts is unsure by about that much, and those from the blank were mostly more negative than the measured ones. This layer's mean shift is negative from the blank and positive from the stack with no layer, so the calculation doesn't show which way it moves a threshold.", "threshold_shift_of_all_cells_V": {"mean": -0.209, "standard_error": 0.077, "cells": 125, "mean_from_the_stack_with_no_layer": 0.042}, "r2SCAN": {"vacuum_step_hafnia_less_silica_eV": -1.205, "slab_gap_eV": 4.177, "highest_filled_state_shares": {"O": 0.95, "Si": 0.0, "Hf": 0.05, "Ta": 0.0, "P": 0.0}, "lowest_empty_state_shares": {"O": 0.34, "Si": 0.01, "Hf": 0.03, "Ta": 0.61, "P": 0.01}, "threshold_shift_V": 0.289, "largest_force_left_eV_per_angstrom": 0.073, "dopants": {"P": {"effective_coordination_number": 3.99, "oxygen_bond_angstrom": 1.54, "share_of_its_oxygens_on_Si": 0.12, "share_of_its_oxygens_on_Hf": 0.25}, "Ta": {"effective_coordination_number": 5.24, "oxygen_bond_angstrom": 1.939, "share_of_its_oxygens_on_Si": 0.29, "share_of_its_oxygens_on_Hf": 0.48}}, "Si_O_Si_bridges": 43, "oxygens_on_one_Si": 10, "O_O_bonds": 0}, "structure_from_the_learned_potentials": {"cell_angstrom": [10.5, 10.5, 30.0], "elements": "O O O O O O O O O O Si O O Si O Si O Si Si Si O O Si O Si Si O O O O O O O O O Si Si Si Si O O O O Si Si Si Si O O O O O O Si O Si Si Si O Si Si O O O Si O O O O O O O O O Hf O O Hf O O O O Hf Hf O Hf Hf O O O O O O O Hf Hf Hf O O O Hf O O O O Hf O O O O O Hf Hf O O O O Hf O O O Hf Hf O O Hf Hf O O O Hf O Hf O O Hf Hf O Hf O Hf O O O Ta O O O O O O O O O O O O P Ta O O P O Ta O Ta O O Ta Ta O O", "tags": "1111110101100110011011001100011111101000000011001010110101000101010000002122121222221111211211111221122111122212122222112121221122222111112122111111111111111111111111111111", "positions_angstrom": [[1.843, 4.994, 11.989], [2.978, 1.334, 17.19], [9.062, 10.043, 10.627], [1.142, 0.43, 10.158], [9.932, 4.824, 11.041], [0.883, 6.72, 16.009], [4.453, 9.65, 6.829], [7.884, 0.918, 12.497], [8.537, 1.467, 6.38], [8.529, 6.952, 10.868], [3.42, 5.223, 11.726], [7.376, 3.233, 5.067], [0.946, 4.693, 7.069], [3.948, 2.362, 12.422], [5.455, 1.82, 12.779], [6.876, 3.673, 8.991], [5.668, 2.308, 6.592], [4.182, 8.879, 15.15], [1.664, 1.963, 10.359], [7.638, 4.477, 6.108], [7.525, 4.692, 10.041], [6.958, 2.133, 9.471], [7.037, 1.801, 5.853], [3.736, 7.984, 8.888], [9.217, 4.01, 14.637], [10.269, 10.257, 9.594], [4.227, 7.091, 6.481], [0.634, 2.072, 6.661], [2.06, 8.692, 6.962], [7.482, 8.908, 12.295], [4.249, 3.886, 12.009], [3.754, 5.73, 10.212], [6.27, 10.494, 10.599], [0.716, 2.641, 11.478], [10.396, 4.001, 13.543], [10.15, 5.696, 7.093], [8.082, 7.408, 12.372], [1.544, 3.213, 7.398], [5.978, 0.838, 9.24], [6.539, 0.26, 5.476], [0.088, 8.867, 8.795], [5.784, 6.479, 8.458], [7.687, 3.846, 7.606], [4.573, 2.698, 7.718], [5.266, 7.284, 12.617], [4.701, 6.934, 9.65], [0.469, 8.68, 7.213], [9.09, 5.178, 5.968], [5.295, 7.65, 10.997], [5.279, 3.87, 8.633], [4.885, 8.396, 13.758], [10.352, 9.984, 6.437], [3.126, 1.797, 11.108], [7.666, 10.237, 11.419], [9.738, 0.863, 8.568], [0.474, 4.129, 12.034], [5.798, 6.813, 6.851], [8.896, 5.581, 10.085], [4.536, 1.378, 8.674], [9.944, 0.983, 6.967], [3.575, 8.362, 7.299], [6.737, 6.608, 12.877], [6.461, 5.6, 6.022], [9.423, 3.244, 16.061], [6.073, 9.755, 6.692], [5.716, 1.434, 15.382], [9.519, 5.755, 8.586], [6.605, 8.215, 6.54], [3.15, 3.108, 7.058], [6.627, 10.364, 8.108], [1.504, 2.949, 8.986], [10.481, 7.232, 6.696], [4.614, 1.378, 23.115], [9.359, 4.632, 18.691], [1.112, 8.099, 24.505], [1.109, 9.353, 22.922], [10.025, 0.136, 21.276], [6.36, 5.515, 23.404], [7.025, 8.382, 18.908], [1.114, 6.628, 23.117], [6.36, 4.14, 24.875], [8.108, 9.355, 22.922], [9.861, 5.516, 23.405], [4.613, 2.848, 24.506], [1.064, 2.549, 19.15], [1.002, 3.89, 20.71], [9.928, 1.19, 19.385], [9.956, 5.224, 21.3], [8.111, 6.631, 23.115], [6.883, 4.537, 18.93], [4.639, 0.156, 19.326], [1.115, 4.102, 22.925], [6.21, 7.946, 21.205], [6.289, 10.447, 21.251], [9.878, 6.59, 19.05], [1.096, 9.375, 20.846], [2.832, 1.372, 19.188], [2.863, 1.7, 24.932], [2.861, 4.141, 24.883], [5.992, 6.432, 17.458], [8.159, 4.299, 20.715], [9.857, 1.702, 24.932], [2.863, 6.952, 24.933], [6.484, 2.68, 20.918], [8.141, 0.09, 19.615], [5.064, 4.429, 17.49], [3.071, 5.921, 17.358], [6.361, 9.392, 24.88], [8.112, 1.383, 23.106], [4.612, 6.63, 23.113], [4.423, 7.722, 19.35], [9.859, 0.265, 23.406], [4.708, 3.766, 20.809], [6.36, 6.949, 24.932], [9.861, 6.951, 24.931], [4.618, 9.354, 22.92], [4.609, 4.103, 22.924], [2.861, 0.266, 23.405], [2.889, 10.491, 21.25], [7.973, 2.156, 18.427], [1.11, 1.378, 23.122], [4.559, 9.213, 20.796], [4.613, 8.099, 24.504], [9.595, 2.788, 20.678], [2.862, 9.392, 24.874], [8.111, 2.849, 24.501], [6.396, 1.214, 19.59], [2.533, 7.906, 20.84], [8.111, 4.107, 22.919], [6.366, 1.698, 24.929], [8.111, 8.1, 24.506], [9.86, 4.143, 24.876], [6.364, 0.263, 23.404], [4.825, 2.731, 18.851], [6.695, 3.964, 16.434], [6.185, 6.555, 19.63], [7.968, 8.945, 20.767], [8.171, 6.474, 20.117], [1.111, 2.851, 24.509], [2.942, 2.767, 20.779], [2.862, 5.513, 23.409], [9.856, 9.393, 24.877], [1.175, 5.535, 19.374], [2.862, 5.314, 21.231], [3.825, 1.695, 15.545], [1.21, 0.045, 19.238], [9.032, 7.253, 17.358], [1.75, 7.73, 18.133], [9.356, 7.373, 13.393], [9.856, 0.678, 17.281], [9.798, 9.317, 15.589], [7.856, 3.374, 13.941], [4.044, 3.516, 16.104], [8.998, 5.496, 15.198], [3.998, 6.291, 12.787], [9.977, 8.24, 20.255], [8.414, 0.882, 15.124], [8.991, 10.476, 16.256], [6.85, 8.108, 17.001], [3.002, 7.868, 15.759], [4.431, 5.24, 19.371], [2.171, 7.054, 16.786], [6.251, 5.23, 21.313], [8.206, 3.716, 17.483], [5.278, 8.885, 16.344], [9.476, 7.335, 15.341], [7.621, 7.741, 15.318], [7.745, 9.898, 16.939], [7.004, 1.718, 13.952], [2.876, 6.487, 19.606], [3.542, 10.314, 14.974], [3.11, 2.214, 13.817]]}, "structure_after_r2SCAN": {"cell_angstrom": [10.5, 10.5, 30.0], "elements": "O O O O O O O O O O Si O O Si O Si O Si Si Si O O Si O Si Si O O O O O O O O O Si Si Si Si O O O O Si Si Si Si O O O O O O Si O Si Si Si O Si Si O O O Si O O O O O O O O O Hf O O Hf O O O O Hf Hf O Hf Hf O O O O O O O Hf Hf Hf O O O Hf O O O O Hf O O O O O Hf Hf O O O O Hf O O O Hf Hf O O Hf Hf O O O Hf O Hf O O Hf Hf O Hf O Hf O O O Ta O O O O O O O O O O O O P Ta O O P O Ta O Ta O O Ta Ta O O", "tags": "1111110101100110011011001100011111101000000011001010110101000101010000002122121222221111211211111221122111122212122222112121221122222111112122111111111111111111111111111111", "positions_angstrom": [[1.862, 4.995, 11.921], [2.888, 1.403, 16.901], [9.02, 10.002, 10.591], [1.092, 0.422, 10.186], [9.928, 4.903, 11.031], [0.808, 6.814, 15.72], [4.453, 9.65, 6.829], [7.829, 0.98, 12.36], [8.537, 1.467, 6.38], [8.45, 6.995, 10.762], [3.427, 5.218, 11.647], [7.376, 3.233, 5.067], [0.946, 4.693, 7.069], [3.913, 2.385, 12.266], [5.388, 1.806, 12.637], [6.876, 3.673, 8.991], [5.668, 2.308, 6.592], [4.09, 9.018, 14.896], [1.612, 1.958, 10.335], [7.638, 4.477, 6.108], [7.527, 4.678, 10.046], [6.96, 2.128, 9.471], [7.037, 1.801, 5.853], [3.736, 7.984, 8.888], [9.159, 4.088, 14.476], [10.244, 10.245, 9.591], [4.227, 7.091, 6.481], [0.634, 2.072, 6.661], [2.06, 8.692, 6.962], [7.466, 8.922, 12.29], [4.279, 3.884, 11.827], [3.722, 5.746, 10.144], [6.228, 10.452, 10.569], [0.678, 2.668, 11.446], [10.42, 4.121, 13.494], [10.15, 5.696, 7.093], [8.033, 7.41, 12.279], [1.544, 3.213, 7.398], [5.978, 0.838, 9.24], [6.539, 0.26, 5.476], [0.088, 8.867, 8.795], [5.784, 6.479, 8.458], [7.687, 3.846, 7.606], [4.573, 2.698, 7.718], [5.253, 7.262, 12.543], [4.697, 6.928, 9.618], [0.469, 8.68, 7.213], [9.09, 5.178, 5.968], [5.307, 7.636, 10.944], [5.279, 3.87, 8.633], [4.857, 8.435, 13.593], [10.352, 9.984, 6.437], [3.096, 1.787, 10.989], [7.63, 10.226, 11.376], [9.738, 0.863, 8.568], [0.479, 4.172, 11.98], [5.798, 6.813, 6.851], [8.872, 5.601, 10.062], [4.536, 1.378, 8.674], [9.944, 0.983, 6.967], [3.575, 8.362, 7.299], [6.718, 6.582, 12.803], [6.461, 5.6, 6.022], [9.346, 3.245, 15.85], [6.073, 9.755, 6.692], [5.67, 1.545, 15.233], [9.519, 5.755, 8.586], [6.605, 8.215, 6.54], [3.15, 3.108, 7.058], [6.627, 10.364, 8.108], [1.504, 2.949, 8.986], [10.481, 7.232, 6.696], [4.486, 1.532, 22.762], [9.239, 4.761, 18.401], [0.984, 8.254, 24.152], [0.981, 9.508, 22.569], [9.925, 0.302, 20.933], [6.232, 5.669, 23.051], [6.906, 8.512, 18.61], [0.986, 6.782, 22.764], [6.232, 4.294, 24.522], [7.98, 9.51, 22.569], [9.733, 5.671, 23.052], [4.485, 3.002, 24.153], [0.954, 2.678, 18.827], [0.892, 4.022, 20.37], [9.808, 1.34, 19.075], [9.857, 5.401, 20.925], [7.983, 6.785, 22.762], [6.759, 4.681, 18.603], [4.534, 0.289, 18.989], [0.986, 4.256, 22.572], [6.083, 8.084, 20.89], [6.162, 10.59, 20.907], [9.776, 6.685, 18.843], [0.968, 9.513, 20.504], [2.705, 1.48, 18.905], [2.735, 1.854, 24.579], [2.733, 4.295, 24.53], [5.88, 6.562, 17.133], [8.027, 4.416, 20.381], [9.729, 1.856, 24.579], [2.735, 7.106, 24.58], [6.381, 2.818, 20.583], [8.027, 0.226, 19.302], [4.949, 4.552, 17.158], [2.992, 6.07, 17.031], [6.233, 9.546, 24.527], [7.984, 1.537, 22.753], [4.484, 6.784, 22.76], [4.314, 7.854, 19.03], [9.731, 0.42, 23.052], [4.598, 3.901, 20.468], [6.232, 7.103, 24.579], [9.733, 7.105, 24.578], [4.489, 9.509, 22.567], [4.48, 4.257, 22.571], [2.733, 0.42, 23.052], [2.763, 10.644, 20.886], [7.889, 2.32, 18.151], [0.982, 1.532, 22.769], [4.448, 9.353, 20.451], [4.485, 8.254, 24.151], [9.497, 2.945, 20.376], [2.734, 9.547, 24.521], [7.983, 3.004, 24.148], [6.288, 1.354, 19.25], [2.394, 8.046, 20.493], [7.983, 4.262, 22.566], [6.238, 1.853, 24.576], [7.982, 8.254, 24.153], [9.732, 4.297, 24.523], [6.236, 0.417, 23.051], [4.725, 2.872, 18.526], [6.573, 4.062, 16.115], [6.065, 6.681, 19.308], [7.834, 9.078, 20.442], [8.032, 6.592, 19.829], [0.983, 3.005, 24.156], [2.828, 2.913, 20.449], [2.734, 5.667, 23.056], [9.728, 9.547, 24.524], [1.085, 5.633, 19.018], [2.745, 5.464, 20.89], [3.763, 1.792, 15.3], [1.088, 0.172, 18.9], [8.944, 7.374, 17.146], [1.659, 7.87, 17.822], [9.335, 7.303, 13.25], [9.785, 0.764, 17.005], [9.721, 9.385, 15.332], [7.841, 3.48, 13.687], [3.918, 3.635, 15.799], [8.859, 5.525, 15.161], [4.01, 6.25, 12.738], [9.84, 8.374, 19.979], [8.364, 0.974, 14.883], [8.927, 10.55, 15.995], [6.711, 8.25, 16.715], [2.874, 8.042, 15.466], [4.311, 5.37, 19.036], [2.085, 7.194, 16.485], [6.106, 5.362, 20.974], [8.093, 3.871, 17.175], [5.139, 9.075, 16.13], [9.398, 7.393, 15.184], [7.54, 7.844, 15.079], [7.669, 10.001, 16.669], [6.959, 1.829, 13.788], [2.768, 6.625, 19.272], [3.483, 10.444, 14.606], [2.999, 2.338, 13.606]]}, "run_times": ["melt and quench of 2 cells with the learned potential PET-MAD, 64 runs (172 atoms): 3,131 to 8,071 s each on 4 vCPUs (AMD EPYC).", "r²SCAN relaxation, 128 runs (172 atoms): 114 to 1,486 s each on 16 vCPUs (AMD EPYC, Intel Xeon).", "HSE06 single point, 4 runs (172 atoms): 612 to 1,026 s each on 16 vCPUs (AMD EPYC, Intel Xeon)."]}